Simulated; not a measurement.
{"film": "Ru", "face": "Ru(0001)", "precursor": "Ru(C6H6)(tmm)", "co_reactants": ["O3", "H2"], "abbreviations": {"tmm": "trimethylenemethane, C4H6", "C6H6": "benzene, C6H6"}, "about": "A calculated cycle of thermal atomic layer deposition (ALD), in growth on one face of the film itself, so it says nothing of nucleation on another material. Its values are calculated, and use a measurement only where they say so. The precursor and the process may never have been tried, and volatility wasn't calculated. * marks an adsorbed species, (g) a gas and (s) a solid. Formulas show which atoms are joined, and no multiple bonds.", "caveat": "In rev-vdW-DF2's tests of this slab with Cl, CO and an adatom, a finer k-mesh than the energies' moved an energy of adsorption by up to 0.01 eV (0.5%), a wider cell (where the site was the same) by 0.01 eV (0.6%), and more held layers by 0.07 eV (3.3%), where the percentages are of those energies' mean size.", "series": ["Thermal ALD on Ru(0001) with O3 and then H2, in which the metal's precursor changes", "Thermal ALD on Ru(0001) from Ru(C6H6)(tmm), in which the co-reactant changes", "Thermal ALD from Ru(C6H6)(tmm) and O3 and then H2, in which the film or its face changes"], "conditions": "Ru(C6H6)(tmm) at 10 Pa for 2 s, then O3 at 100 Pa for 10 s, then H2 at 100 Pa for 10 s, each followed by 5 s in vacuum.", "method": {"slab": "The slab was cut from the crystal at rev-vdW-DF2's lattice (a = 2.711, c = 4.276 Å), and is 6.4 Å thick, with its lowest 50% of atoms held.", "dft": "Plane-wave PAW DFT in our DFT code. Each adsorbed fragment and each step was calculated alone on a slab about 11 to 14 Å wide. Learned potentials proposed poses and paths, and rev-vdW-DF2 gave the structures and the adsorbates' harmonic vibrations. r²SCAN+rVV10, optB88-vdW and RPBE are single points on those. optB88-vdW is close kin to rev-vdW-DF2, so their agreement shows little. RPBE has no dispersion, and can leave a molecule unbound on those structures, which acts as a false barrier to its landing, so its kinetics means little for bulky precursors.", "network": "The steps were listed by rule: the loss of each ligand, the scissions of small fragments, chosen transfers of H and of ligands, and the ways to volatile products. A step outside that list may be faster. A metal complex or silane that any of our cycles doses is taken only in the pose in which it lands, even where a step makes it on the face. Some have a form that is lower by 0.2 to about 2 eV, so such a step can be far too slow. A larger ligand breaks down only by the one or two routes that a rough search with the learned potential PET-MAD found easiest, and takes H in one order. That choice matters: for one Ru precursor, adding other cycles' carbon fragments cut the growth 7 to 600 times, and the precursor's own deposition thousands of times.", "rates": "Harmonic transition-state theory, on the adsorbates' own modes less a saddle's lowest, with those under 50 cm⁻¹ raised to that, and ideal gases with their full entropy. There's no tunnelling, and equivalent paths count once. Diffusion and a molecule's landing in its adsorbed state are assumed to have no barrier. An atom joins or leaves a solid, with no barrier, as a bare adatom. On a flat face a lone one usually lies well above the solid, so the last ligand may leave more easily at a real step or island. A metal atom can also do so with one of the face's O, as at a kink, and in a further run with one halogen. Either can give etching, which may or may not be real. Where DFT's layers of a compound film's own elements, or of Al or Zn, gather into islands, atoms also pass straight between those and the solids, which can speed etching as well as growth, though a step's values are a lone adatom's. Other atoms first have to leave theirs.", "simulation": "Our own mean-field rate equations, with 15 sites a nm² and nothing fitted to measurements, ran from the clean face for up to 100 cycles. Residues can go on building up for thousands, so even a growth that isn't marked as still changing may later fall, or stop. By-products never return, one with a metal, Si or B but no C or H leaves no faster than its vapour pressure in that functional allows (where it isn't also a reactant, and the calculated solids and 100 Pa of O2 can make it up; RPBE's is often many powers of ten above the others', and can give false etching), and the face keeps its structure. In a cycle, residues stay on top and block the face, and a solid that their chemical potentials favour is only noted. The precursor was also run by itself, on the steps that all its cycles on this face share, and once more with its metal's carbides, nitrides, oxides and phosphides free to grow and one atomic layer of the film within reach. Any carbon of its own can also become graphite, with no barrier, in a third such run, and in no other. In those three its own O, and its N except on a nitride, are crowded as its other fragments are. No other solid has a surface of its own, so the model can miss the growth of an oxide that ends a real window. The cycles ended sooner only where they repeated exactly, or were very slow to integrate. Any others are marked as still changing if their deposit varied by over 5% plus 0.005 atoms a nm² in the last 30, unless they swing. A swing's mean can depend on the time steps. Bare foreign adatoms that are under 1e-20 a site name no solid, unless the face also holds islands of them, or bare carbon chains.", "crowding": "A fragment's binding weakens as in DFT's layers of it, or of one with the same two or more atoms other than H, and steeply beyond the densest, which a small cell can make too sharp for a large ligand. Any other, and NH3, is raised by the layer's spreading pressure times its van der Waals footprint, and if it's volatile by at most its binding. Any attraction in DFT's layers is left out, unless single atoms gather into islands. A gas with a calculated vapour pressure counts as volatile above 1e-4 Pa, a sharp switch that can itself start or stop the growth. Only this cycle's own layers lend their curves, so another cycle on this face may crowd the same fragment differently. A molecule that may lie on top of the layer takes almost no room, so one that evaporates slowly can pile up past a layer. A metal complex's saddle is raised as its reactants are, and any other by the mean of its two sides. There are no hydrogen bonds between unlike species, so NH3 and H2O are hindered too much. In 5678 of our rev-vdW-DF2 calculations of a fragment or a saddle in a layer of another, made after this rule was chosen, the mean rise was 0.52 eV, and 0.80 eV by this rule, whose mean error was 0.50 eV (77% of the rises' mean size). 40% of those layers were of O, CO, Cl or F, and 75% on pure metals. A full layer can jam, since a step's products need their whole size in it, which can give a false lack of growth. Growth can be very sensitive to those sizes: making one residue 7% smaller cut one cycle's a hundredfold, and giving fragments that differ only in H their own sizes, in place of one, moved some onsets by over 200 K, in several functionals alike. The model also assumes that H crowds only H, that bare metal atoms crowd only each other, that a co-reactant's own O, N, halogen, Si, B, Al or Zn species crowd only each other (but for O beside a halide or oxide precursor), and that all the rest crowd each other. In DFT's layers those groups do crowd each other. The assumption stands in for a real layer's defects and for reactions on top of it, so the groups' amounts can add up to more than a real face holds. One further run has a single group. Where a layer was calculated in two cells, and its lone fragment binds more strongly in the wider one than in the narrower, that gain is left out, as is any smaller repulsion."}, "checks_against_measurements": ["This model missed our pass mark against published processes (70% of each outcome right, and temperatures within 50 K, better than guessing their median and 75% in order). So did an earlier version, whose cases guided its changes. It ran at its own doses, on flat faces, and is fitted to no case, but wasn't built blind to any. Growth counted, self-limited or not, at any temperature that the paper tried, unless one foreign solid stayed favoured. The figures are rev-vdW-DF2's. Its new cases are too few for a pass. Of 6 processes that grew the metal, it grew it in 3, but all of those are just old cases with one more dose. In 6 that grew an oxide or a nitride, it grew no metal, but nothing else either. For 7 precursors, its temperatures of decomposition were a mean 219 K from the published ones (42% of the absolute temperature; +162 K with its sign), or 120 K (23%; +40 K) if their carbon can become graphite, against 85 K for guessing their median. Many of the published ones are only upper bounds, and one is disputed. On the old cases, which are no test of the changes, it grew the metal in 19 of the 24 that did (RPBE in 4, and rev-vdW-DF2 in 2 if every adsorbate crowds every other), and wrongly in 3 of the 11 that didn't. It was off by 78 K (16%; +58 K) in 18 lowest reported temperatures of growth, against 47 K for guessing, and by 267 K (50%; +255 K) in 8 of decomposition, or 126 K (24%; +37 K) with graphite, against 86 K. Temperatures outside 50 to 650 °C count as those ends, and without graphite 9 of the 15 precursors didn't decompose below 650 °C. Most of the processes that grew the metal burn the ligands of Ru, Rh or Ir, and none confirms the model's growth from a chloride, or of a silicide or an aluminide.", "Against the tabulated enthalpies of 26 whole reactions of 12 precursors (halides, carbonyls and RuO₄), for each molecule of precursor, the mean absolute error was 1.57 eV (47% of the mean size) in rev-vdW-DF2, 1.59 (47%) in r²SCAN+rVV10, 1.94 (57%) in optB88-vdW and 1.76 (52%) in RPBE. Every one was too far uphill in every method, so the methods' spread doesn't show this error. VASP repeated three of them in all but RPBE, and was a further 0.05 to 0.36 eV uphill (2% to 13% of the error). In rev-vdW-DF2, 93 differences between them of over 0.3 eV (5.1 on average) were 15% off, and 95% had the right sign. So rev-vdW-DF2 missed our pass mark (0.5 eV and 15%). For 3 that burn two precursors' ligands, the mean absolute error was 5.53 eV (8.9% of the mean size) in rev-vdW-DF2, 4.46 (7.1%) in r²SCAN+rVV10, 5.67 (9.1%) in optB88-vdW and 4.88 (7.8%) in RPBE. So rev-vdW-DF2 missed our pass mark (the same).", "Against 15 barriers of small molecules on Ru, Rh, Ir and NiAl, derived from measurements (three are those of functionals that match molecular beams, one of them RPBE), the mean absolute error was 0.41 eV (46% of the mean size) in rev-vdW-DF2, 0.50 (55%) in r²SCAN+rVV10, 0.35 (39%) in optB88-vdW and 0.16 (18%) in RPBE. On average rev-vdW-DF2 put the 7 from the gas 0.56 eV (77%) too low, the 5 splittings on the surface 0.29 eV (31%) too low and the 3 recombinations 0.28 eV (22%) too high. In rev-vdW-DF2, 29 differences between them of over 0.2 eV (0.87 on average) were 58% off, and 86% had the right sign. So rev-vdW-DF2 missed our pass mark (0.2 eV and 25%, with differences under 50% off and 85% right in sign). RPBE met it. Trends between faces are barely tested. No measured case had a halogen, a precursor or a large ligand, or was on Mo or a silicide.", "Against 9 binding energies of H, O and small molecules on Ru, Rh and Ir, derived from measurements, the mean absolute error was 0.33 eV (29% of the mean size) in rev-vdW-DF2, 0.49 (43%) in r²SCAN+rVV10, 0.33 (29%) in optB88-vdW and 0.29 (25%) in RPBE. In rev-vdW-DF2, all of them were too strong. RPBE's error is mostly that of NH₃ and two alkanes, which it binds too weakly or not at all. In rev-vdW-DF2, 7 differences between them of over 0.2 eV (0.61 on average) were 25% off, and 100% had the right sign. So rev-vdW-DF2 missed our pass mark (0.2 eV and 25%, with differences under 50% off and 85% right in sign). Trends between faces are barely tested. No measured case had a halogen, a precursor or a large ligand, or was on Mo or a compound."], "this_network": {"fragments": 107, "steps": {"with a saddle": 174, "with no saddle on their lowest proposed path": 3, "with an estimated top": 4, "dropped, since a fragment of theirs falls apart by itself": 1}, "layers": 12}, "how_steps_are_given": "Each functional's list is the reaction energy and the barrier (electronic, in eV), and log10 of the rate constant per second at 200, 300 and 400 °C. All are for the bare face, and count from reactants that lie apart, so crowding changes them. A rate is the constant times each reactant's coverage, and a landing's is for one site at its dose's pressure. The bonds and the prefactor are rev-vdW-DF2's, and the prefactor goes with the electronic barrier at 300 °C. The lists of fastest steps rank only scissions, chosen transfers and desorption, and not additions or most other reverse steps, which may be faster.", "cycle": {"simulation": "rev-vdW-DF2's at 300 °C", "outcome": "self-limited growth", "its last cycle's balance for each Ru atom, to two figures, without traces but with side reactions, which an endless supply of gas can make huge": "Ru(C6H6)(tmm)(g) + 4e+06 O3(g) → Ru(s) + 0.97 C6H6(g) + 4.2 CO2(g) + 6e+06 O2(g) + 3.1 H2O(g)", "route": "One closed route along that cycle's net flows, for one unit of Ru. Others run beside it, so its net reaction needn't be the balance. On balance this route takes up no H2.", "net": {"reaction": "Ru(C6H6)(tmm)(g) + 11 O3(g) → Ru(s) + C6H6(g) + 4 CO2(g) + 11 O2(g) + 3 H2O(g)", "electronic energy, and free energy at 200, 300 and 400 °C with each gas at 1 bar, in eV": {"rev-vdW-DF2": [-39.07, -43.71, -44.72, -45.7], "r²SCAN+rVV10": [-44.23, -48.87, -49.88, -50.86], "optB88-vdW": [-39.68, -44.31, -45.32, -46.3], "RPBE": [-40.57, -45.2, -46.21, -47.2]}, "agreement": "The functionals agree on the sign at 300 °C, where they differ by up to 5.16 eV, or 11% of its mean size.", "by_other_methods": {"about": "Enthalpy at 298 K, partly from measurement. The gases and the solid's free atoms are in each method, in Gaussians, with rev-vdW-DF2's vibrations. The atoms condense by their elements' measured enthalpies of sublimation (CRC Handbook, 2000), and a compound forms from its elements in rev-vdW-DF2. It has no spin–orbit coupling, whose lowering of a heavy atom would put deposition further downhill. No rate or simulation uses it. Against the tabulated enthalpies of 12 reductions of gaseous halides and oxides by H₂, the mean absolute error was 0.46 eV (20% of the mean size) in ωB97M-V, 0.55 (23%) in ωB97M(2) and 0.35 (15%) in CCSD(T). So ωB97M-V missed our pass mark (0.5 eV and 15%). On the 26 reactions by which the slabs' methods were checked, the mean absolute error was 0.72 eV (21% of the mean size) in ωB97M-V, 0.85 (25%) in ωB97M(2) and 0.32 (9.4%) in CCSD(T). On the 3 that burn ligands, the mean absolute error was 1.68 eV (2.7% of the mean size) in ωB97M-V, 1.68 (2.7%) in ωB97M(2) and 0.32 (2.1%) in CCSD(T) (on the 1 that gave a value). No scored case had Rh or Ir.", "enthalpy_at_25_°C_eV": {"CCSD(T)": -42.95, "ωB97M-V": -46.84, "ωB97M(2)": -45.51}}}, "doses": [{"dose": "Ru(C6H6)(tmm)", "sum": "Ru(C6H6)(tmm)(g) → Ru(s) + C6H6(g) + 1/2 CHCCHCC* + 1/2 CCHC* + 9/4 H2(g)", "steps": [{"step": "Ru(C6H6)(tmm)(g) → Ru(C6H6)(tmm)*", "rev-vdW-DF2": [-1.74, 0.0, 3.7, 3.7, 3.6], "r²SCAN+rVV10": [-2.09, 0.0, 3.7, 3.7, 3.6], "optB88-vdW": [-1.64, 0.0, 3.7, 3.7, 3.6], "RPBE": [0.19, 0.19, -2.0, -1.5, -1.1]}, {"step": "Ru(C6H6)(tmm)* → Ru(CH2C(CH)CH2)(C6H6)* + H*", "rev-vdW-DF2": [-2.59, 0.62, 7.4, 8.3, 8.9], "r²SCAN+rVV10": [-2.74, 0.66, 7.0, 7.9, 8.6], "optB88-vdW": [-2.54, 0.66, 7.0, 7.9, 8.6], "RPBE": [-2.11, 0.4, 9.7, 10.2, 10.5], "bonds_at_the_saddle": "C–H 1.51 Å", "log10_prefactor": 13.7}, {"step": "Ru(CH2C(CH)CH2)(C6H6)* → Ru(C6H6)* + CH2C(CH)CH2*", "rev-vdW-DF2": [0.04, 0.33, 9.6, 10.2, 10.6], "r²SCAN+rVV10": [-0.04, 0.32, 9.6, 10.2, 10.6], "optB88-vdW": [0.05, 0.33, 9.6, 10.2, 10.6], "RPBE": [-0.12, 0.29, 10.0, 10.5, 10.9], "bonds_at_the_saddle": "Ru–C 2.75 Å", "log10_prefactor": 13.1}, {"step": "Ru(C6H6)* → Ru* + C6H6*", "note": "Its top is the highest of several saddles.", "rev-vdW-DF2": [-0.42, 0.63, 5.4, 6.4, 7.1], "r²SCAN+rVV10": [-0.5, 0.64, 5.3, 6.4, 7.1], "optB88-vdW": [-0.25, 0.75, 4.1, 5.3, 6.2], "RPBE": [0.34, 1.38, -2.7, -0.2, 1.5], "bonds_at_the_saddle": "Ru–C 2.63 Å", "log10_prefactor": 11.9}, {"step": "C6H6* → C6H6(g)", "rev-vdW-DF2": [2.45, 2.45, -9.6, -5.1, -1.9], "r²SCAN+rVV10": [2.83, 2.83, -13.7, -8.5, -4.8], "optB88-vdW": [2.2, 2.2, -7.0, -2.9, -0.1], "RPBE": [0.64, 0.64, 9.6, 10.8, 11.6], "log10_prefactor": 16.4}, {"step": "CH2C(CH)CH2* → CH2C(C)CH2* + H*", "rev-vdW-DF2": [-0.33, 0.27, 11.1, 11.5, 11.8], "r²SCAN+rVV10": [-0.38, 0.26, 11.2, 11.6, 11.8], "optB88-vdW": [-0.29, 0.3, 10.7, 11.2, 11.5], "RPBE": [-0.29, 0.3, 10.7, 11.2, 11.5], "bonds_at_the_saddle": "C–H 1.59 Å", "log10_prefactor": 13.8}, {"step": "CH2C(C)CH2* → CH2C(C)CH* + H*", "rev-vdW-DF2": [0.1, 0.64, 7.6, 8.6, 9.3], "r²SCAN+rVV10": [0.06, 0.63, 7.7, 8.7, 9.4], "optB88-vdW": [0.21, 0.74, 6.5, 7.7, 8.5], "RPBE": [0.19, 0.72, 6.8, 7.9, 8.7], "bonds_at_the_saddle": "C–H 1.65 Å", "log10_prefactor": 14.2}, {"step": "CH2C(C)CH* → CH2C(C)C* + H*", "rev-vdW-DF2": [0.2, 0.74, 6.7, 7.8, 8.6], "r²SCAN+rVV10": [0.14, 0.72, 6.9, 8.0, 8.8], "optB88-vdW": [0.31, 0.85, 5.5, 6.8, 7.8], "RPBE": [0.33, 0.88, 5.2, 6.6, 7.6], "bonds_at_the_saddle": "C–H 1.65 Å", "log10_prefactor": 14.3}, {"step": "CH2C(C)C* → CH2CC* + C*", "rev-vdW-DF2": [-0.64, 0.5, 8.3, 9.3, 9.9], "r²SCAN+rVV10": [-0.77, 0.55, 7.8, 8.8, 9.5], "optB88-vdW": [-0.68, 0.42, 9.2, 10.0, 10.5], "RPBE": [-0.7, 0.29, 10.6, 11.1, 11.5], "bonds_at_the_saddle": "C–C 1.89 Å", "log10_prefactor": 13.7}, {"step": "CH2CC* → CHCC* + H*", "rev-vdW-DF2": [-0.01, 0.69, 6.7, 7.8, 8.6], "r²SCAN+rVV10": [-0.09, 0.67, 7.0, 8.0, 8.8], "optB88-vdW": [0.07, 0.77, 5.9, 7.1, 8.0], "RPBE": [0.12, 0.8, 5.5, 6.8, 7.8], "bonds_at_the_saddle": "C–H 1.55 Å", "log10_prefactor": 13.9}, {"step": "CHCC* → C2* + CH*", "times": "1/2", "rev-vdW-DF2": [-0.22, 1.0, 2.4, 4.2, 5.4], "r²SCAN+rVV10": [-0.32, 1.02, 2.2, 4.0, 5.3], "optB88-vdW": [-0.2, 1.01, 2.3, 4.1, 5.4], "RPBE": [-0.18, 1.01, 2.3, 4.1, 5.4], "bonds_at_the_saddle": "C–C 2.40 Å", "log10_prefactor": 13.0}, {"step": "CHCC* + C* → CCHCC*", "times": "1/2", "rev-vdW-DF2": [0.09, 1.17, 0.6, 2.7, 4.3], "r²SCAN+rVV10": [0.23, 1.35, -1.3, 1.2, 3.0], "optB88-vdW": [0.09, 1.16, 0.7, 2.8, 4.3], "RPBE": [0.04, 1.15, 0.9, 3.0, 4.5], "bonds_at_the_saddle": "C–C 2.04 Å", "log10_prefactor": 13.0}, {"step": "CCHCC* + CH* → CHCCHCC*", "times": "1/2", "rev-vdW-DF2": [-0.07, 1.15, 0.9, 3.0, 4.5], "r²SCAN+rVV10": [0.01, 1.26, -0.2, 2.1, 3.7], "optB88-vdW": [-0.07, 1.18, 0.6, 2.8, 4.3], "RPBE": [-0.09, 1.15, 0.9, 3.1, 4.6], "bonds_at_the_saddle": "C–C 2.03 Å", "log10_prefactor": 13.2}, {"step": "C2* + H* → CHC*", "times": "1/2", "rev-vdW-DF2": [-0.48, 0.82, 4.7, 6.3, 7.4], "r²SCAN+rVV10": [-0.42, 0.89, 4.1, 5.7, 6.9], "optB88-vdW": [-0.52, 0.83, 4.7, 6.3, 7.3], "RPBE": [-0.55, 0.82, 4.8, 6.3, 7.4], "bonds_at_the_saddle": "C–H 1.60 Å", "log10_prefactor": 13.5}, {"step": "CHC* + C* → CCHC*", "times": "1/2", "rev-vdW-DF2": [0.33, 1.23, 0.0, 2.3, 3.9], "r²SCAN+rVV10": [0.47, 1.34, -1.1, 1.4, 3.1], "optB88-vdW": [0.3, 1.25, -0.1, 2.2, 3.8], "RPBE": [0.27, 1.23, 0.1, 2.3, 3.9], "bonds_at_the_saddle": "C–C 1.90 Å", "log10_prefactor": 13.1}, {"step": "2 H* → H2*, with no saddle by assumption", "times": "9/4", "note": "Many starts of H2* fell apart as they relaxed on the learned potential PET-MAD, so the simulation lets it split and rejoin with no saddle, beside any path that has one. DFT didn't test that.", "reaction_energy_eV": {"r²SCAN+rVV10": 0.77, "optB88-vdW": 0.67, "RPBE": 0.66}}, {"step": "H2* → H2(g)", "times": "9/4", "rev-vdW-DF2": [0.52, 0.52, 9.1, 9.9, 10.5], "r²SCAN+rVV10": [0.69, 0.69, 7.3, 8.5, 9.3], "optB88-vdW": [0.44, 0.44, 9.9, 10.6, 11.1], "RPBE": [0.28, 0.28, 11.6, 12.0, 12.3], "log10_prefactor": 14.5}, {"step": "Ru* → Ru(s)", "reaction_energy_eV": {"rev-vdW-DF2": -1.34, "r²SCAN+rVV10": -1.37, "optB88-vdW": -1.26, "RPBE": -1.24}}]}, {"dose": "O3", "sum": "1/2 CHCCHCC* + 11 O3(g) + 1/2 CCHC* → 4 CO2(g) + 3/4 H2(g) + 11 O2(g) + 3 O*", "steps": [{"step": "CHCCHCC* → CCHCC* + CH*", "times": "1/2", "rev-vdW-DF2": [0.07, 1.22, 0.9, 3.1, 4.7], "r²SCAN+rVV10": [-0.01, 1.25, 0.6, 2.8, 4.4], "optB88-vdW": [0.07, 1.25, 0.6, 2.9, 4.4], "RPBE": [0.09, 1.24, 0.7, 2.9, 4.5], "bonds_at_the_saddle": "C–C 2.03 Å", "log10_prefactor": 13.8}, {"step": "CCHCC* → CHCC* + C*", "times": "1/2", "rev-vdW-DF2": [-0.09, 1.08, 2.1, 4.0, 5.4], "r²SCAN+rVV10": [-0.23, 1.12, 1.7, 3.7, 5.1], "optB88-vdW": [-0.09, 1.08, 2.1, 4.1, 5.4], "RPBE": [-0.04, 1.1, 1.9, 3.8, 5.2], "bonds_at_the_saddle": "C–C 2.04 Å", "log10_prefactor": 13.5}, {"step": "O3(g) → O2* + O*", "times": "11", "note": "No minimum was found for O3*, whose pieces stand for it.", "rev-vdW-DF2": [-5.37, 0.0, 5.1, 5.0, 5.0], "r²SCAN+rVV10": [-5.83, 0.0, 5.1, 5.0, 5.0], "optB88-vdW": [-5.46, 0.0, 5.1, 5.0, 5.0], "RPBE": [-4.38, 0.0, 5.1, 5.0, 5.0]}, {"step": "CCHC* → CHC* + C*", "times": "1/2", "rev-vdW-DF2": [-0.33, 0.91, 4.3, 5.9, 7.1], "r²SCAN+rVV10": [-0.47, 0.86, 4.7, 6.3, 7.4], "optB88-vdW": [-0.3, 0.95, 3.9, 5.6, 6.8], "RPBE": [-0.27, 0.96, 3.7, 5.5, 6.7], "bonds_at_the_saddle": "C–C 1.90 Å", "log10_prefactor": 13.9}, {"step": "CHCC* → C2* + CH*", "times": "1/2", "values": "as above"}, {"step": "CHC* + O* → CHCO*", "times": "1/2", "rev-vdW-DF2": [0.84, 2.14, -9.6, -5.6, -2.8], "r²SCAN+rVV10": [0.98, 2.37, -12.0, -7.6, -4.5], "optB88-vdW": [0.85, 2.1, -9.2, -5.3, -2.5], "RPBE": [0.65, 2.05, -8.7, -4.9, -2.2], "bonds_at_the_saddle": "C–O 1.81 Å", "log10_prefactor": 13.2}, {"step": "CHCO* → CO* + CH*", "times": "1/2", "rev-vdW-DF2": [-0.89, 0.36, 10.0, 10.6, 11.1], "r²SCAN+rVV10": [-0.95, 0.43, 9.3, 10.1, 10.6], "optB88-vdW": [-0.99, 0.34, 10.2, 10.8, 11.3], "RPBE": [-1.11, 0.26, 11.1, 11.5, 11.9], "bonds_at_the_saddle": "C–C 1.74 Å", "log10_prefactor": 13.8}, {"step": "C2* + O* → CCO*", "times": "1/2", "rev-vdW-DF2": [0.15, 2.1, -9.1, -5.2, -2.5], "r²SCAN+rVV10": [0.38, 2.34, -11.6, -7.3, -4.2], "optB88-vdW": [0.06, 2.11, -9.2, -5.3, -2.5], "RPBE": [-0.3, 2.02, -8.3, -4.5, -1.9], "bonds_at_the_saddle": "C–O 1.78 Å", "log10_prefactor": 13.3}, {"step": "CCO* → CO* + C*", "times": "1/2", "rev-vdW-DF2": [-0.63, 0.38, 9.0, 9.6, 10.0], "r²SCAN+rVV10": [-0.81, 0.31, 9.7, 10.2, 10.6], "optB88-vdW": [-0.62, 0.43, 8.4, 9.2, 9.7], "RPBE": [-0.59, 0.44, 8.4, 9.1, 9.6], "bonds_at_the_saddle": "C–C 1.76 Å", "log10_prefactor": 13.0}, {"step": "O2* → O2(g)", "times": "11", "rev-vdW-DF2": [1.0, 1.0, 5.8, 7.5, 8.7], "r²SCAN+rVV10": [0.82, 0.82, 7.7, 9.1, 10.1], "optB88-vdW": [1.02, 1.02, 5.5, 7.3, 8.5], "RPBE": [0.36, 0.36, 12.6, 13.1, 13.1], "log10_prefactor": 16.3}, {"step": "CH* → C* + H*", "times": "3/2", "rev-vdW-DF2": [0.05, 0.84, 5.2, 6.6, 7.6], "r²SCAN+rVV10": [-0.04, 0.82, 5.4, 6.8, 7.8], "optB88-vdW": [0.11, 0.9, 4.6, 6.1, 7.2], "RPBE": [0.12, 0.9, 4.7, 6.2, 7.2], "bonds_at_the_saddle": "C–H 1.62 Å", "log10_prefactor": 14.1}, {"step": "C* + O* → CO*", "times": "3", "rev-vdW-DF2": [0.25, 2.28, -10.4, -6.1, -3.2], "r²SCAN+rVV10": [0.44, 2.51, -12.7, -8.1, -4.8], "optB88-vdW": [0.18, 2.3, -10.6, -6.3, -3.3], "RPBE": [-0.21, 2.21, -9.6, -5.5, -2.6], "bonds_at_the_saddle": "C–O 1.77 Å", "log10_prefactor": 13.9}, {"step": "CO* + O* → CO2*", "times": "4", "rev-vdW-DF2": [1.39, 1.67, -4.9, -1.8, 0.4], "r²SCAN+rVV10": [1.45, 1.85, -6.7, -3.3, -0.9], "optB88-vdW": [1.46, 1.68, -5.0, -1.9, 0.3], "RPBE": [1.5, 1.68, -4.9, -1.8, 0.3], "bonds_at_the_saddle": "O–C 1.69 Å", "log10_prefactor": 12.9}, {"step": "CO2* → CO2(g)", "times": "4", "rev-vdW-DF2": [0.5, 0.5, 10.9, 11.8, 12.4], "r²SCAN+rVV10": [0.74, 0.74, 8.3, 9.7, 10.6], "optB88-vdW": [0.45, 0.45, 11.4, 12.2, 12.8], "RPBE": [-0.37, 0.0, 13.0, 13.1, 13.1], "log10_prefactor": 16.2}, {"step": "2 H* → H2*, with no saddle by assumption", "times": "3/4", "values": "as above"}, {"step": "H2* → H2(g)", "times": "3/4", "values": "as above"}]}, {"dose": "H2", "sum": "3 H2(g) + 3 O* → 3 H2O(g)", "steps": [{"step": "H2(g) → H2*", "times": "3", "rev-vdW-DF2": [-0.52, 0.0, 5.8, 5.7, 5.7], "r²SCAN+rVV10": [-0.69, 0.0, 5.8, 5.7, 5.7], "optB88-vdW": [-0.44, 0.0, 5.8, 5.7, 5.7], "RPBE": [-0.28, 0.0, 5.8, 5.7, 5.7]}, {"step": "H2* → 2 H*, with no saddle by assumption", "times": "3", "note": "Many starts of H2* fell apart as they relaxed on the learned potential PET-MAD, so the simulation lets it split and rejoin with no saddle, beside any path that has one. DFT didn't test that.", "reaction_energy_eV": {"r²SCAN+rVV10": -0.77, "optB88-vdW": -0.67, "RPBE": -0.66}}, {"step": "H* + O* → OH*", "times": "6", "rev-vdW-DF2": [0.73, 1.64, -3.7, -0.7, 1.5], "r²SCAN+rVV10": [0.81, 1.77, -5.1, -1.8, 0.5], "optB88-vdW": [0.7, 1.64, -3.7, -0.7, 1.5], "RPBE": [0.67, 1.62, -3.5, -0.5, 1.6], "bonds_at_the_saddle": "O–H 1.33 Å", "log10_prefactor": 13.8}, {"step": "2 OH* → H2O* + O*", "times": "3", "rev-vdW-DF2": [-0.2, 0.33, 9.9, 10.3, 10.6], "r²SCAN+rVV10": [-0.18, 0.43, 8.9, 9.5, 10.0], "optB88-vdW": [-0.21, 0.33, 9.9, 10.4, 10.7], "RPBE": [-0.39, 0.18, 11.5, 11.7, 11.8], "bonds_at_the_saddle": "O–H 1.30 Å, H–O 1.16 Å", "log10_prefactor": 13.3}, {"step": "H2O* → H2O(g)", "times": "3", "rev-vdW-DF2": [0.61, 0.61, 9.0, 9.9, 10.6], "r²SCAN+rVV10": [0.74, 0.74, 7.6, 8.8, 9.6], "optB88-vdW": [0.61, 0.61, 9.0, 10.0, 10.6], "RPBE": [0.17, 0.17, 13.0, 13.1, 13.1], "log10_prefactor": 15.3}]}]}, "competing_reactions": {"fastest_steps_of_each_reactant_and_ligand": {"Ru(C6H6)(tmm)*": [{"step": "Ru(C6H6)(tmm)* → Ru(CH2C(CH)CH2)(C6H6)* + H*", "values": "as above"}, {"step": "Ru(C6H6)(tmm)* → Ru(cyclo[CCHCHCHCHCH])(tmm)* + H*", "rev-vdW-DF2": [-3.18, 0.7, 6.6, 7.6, 8.3], "r²SCAN+rVV10": [-3.56, 0.69, 6.6, 7.7, 8.4], "optB88-vdW": [-2.86, 0.78, 5.7, 6.9, 7.7], "RPBE": [-1.95, 0.75, 6.0, 7.2, 8.0], "bonds_at_the_saddle": "C–H 1.60 Å", "log10_prefactor": 13.7}, {"step": "Ru(C6H6)(tmm)* + O* → Ru(C6H6)* + CH2C(CH2)CH2O*", "note": "Its top isn't a converged saddle, but is held where a learned potential's was.", "rev-vdW-DF2": [-1.55, 5.1, 6.3, 7.1], "r²SCAN+rVV10": [-1.64, 0.79, 4.2, 5.6, 6.6], "optB88-vdW": [-1.51, 0.65, 5.7, 6.8, 7.6], "RPBE": [-1.25, 0.41, 8.3, 8.9, 9.4], "log10_prefactor": 12.5}, {"step": "Ru(C6H6)(tmm)* → Ru(C6H6)(tmm)(g)", "rev-vdW-DF2": [1.74, 1.74, -1.8, 1.4, 3.5], "r²SCAN+rVV10": [2.09, 2.09, -5.6, -1.8, 0.9], "optB88-vdW": [1.64, 1.64, -0.8, 2.2, 4.3], "RPBE": [-0.19, 0.0, 13.0, 13.1, 13.1], "log10_prefactor": 16.6}], "H2*": [{"step": "H2* → 2 H*", "rev-vdW-DF2": [0.04, 13.0, 13.1, 13.1], "r²SCAN+rVV10": [-0.77, 0.02, 13.0, 13.1, 13.1], "optB88-vdW": [-0.67, 0.05, 13.0, 13.1, 13.1], "RPBE": [-0.66, 0.04, 13.0, 13.1, 13.1], "bonds_at_the_saddle": "H–H 1.18 Å", "log10_prefactor": 13.4}, {"step": "H2* → H2(g)", "values": "as above"}], "tmm*": [{"step": "tmm* → CH2C(CH)CH2* + H*", "rev-vdW-DF2": [0.2, 0.77, 6.4, 7.6, 8.4], "r²SCAN+rVV10": [0.14, 0.75, 6.6, 7.7, 8.5], "optB88-vdW": [0.34, 0.91, 5.0, 6.4, 7.4], "RPBE": [0.33, 0.88, 5.2, 6.6, 7.6], "bonds_at_the_saddle": "C–H 1.60 Å", "log10_prefactor": 14.4}, {"step": "tmm* + O* → CH2C(CH)CH2* + OH*", "rev-vdW-DF2": [0.93, 1.88, -5.0, -1.8, 0.5], "r²SCAN+rVV10": [0.95, 1.96, -5.8, -2.5, -0.1], "optB88-vdW": [1.04, 2.02, -6.5, -3.0, -0.6], "RPBE": [0.99, 1.97, -6.0, -2.6, -0.2], "bonds_at_the_saddle": "C–H 1.50 Å, H–O 1.24 Å", "log10_prefactor": 14.8}], "C6H6*": [{"step": "C6H6* → cyclo[CCHCHCHCHCH]* + H*", "rev-vdW-DF2": [0.28, 0.84, 5.3, 6.6, 7.6], "r²SCAN+rVV10": [0.26, 0.86, 5.0, 6.4, 7.4], "optB88-vdW": [0.35, 0.9, 4.6, 6.1, 7.1], "RPBE": [0.34, 0.89, 4.7, 6.2, 7.2], "bonds_at_the_saddle": "C–H 1.66 Å", "log10_prefactor": 14.0}, {"step": "C6H6* + O* → cyclo[CCHCHCHCHCH]* + OH*", "rev-vdW-DF2": [1.02, 1.84, -5.4, -2.2, 0.1], "r²SCAN+rVV10": [1.07, 1.99, -7.0, -3.5, -1.0], "optB88-vdW": [1.05, 1.88, -5.8, -2.5, -0.2], "RPBE": [1.01, 1.84, -5.4, -2.2, 0.1], "bonds_at_the_saddle": "C–H 1.52 Å, H–O 1.19 Å", "log10_prefactor": 14.0}, {"step": "C6H6* → C6H6(g)", "values": "as above"}]}, "the_precursor_alone": {"about": "One dose and purge of the precursor on the clean face at 400 °C, in rev-vdW-DF2's simulation.", "gases_given_off_less_taken_up_per_nm2": {"H2(g)": 7.4, "Ru(C6H6)(tmm)(g)": -2.1, "C6H6(g)": 0.92}, "left_on_each_nm2": {"CCHC*": 5.3}, "one_of_its_routes": "Ru(C6H6)(tmm)(g) → Ru(s) + C6H6(g) + 4/3 CCHC* + 7/3 H2(g)", "steps": [{"step": "Ru(C6H6)(tmm)(g) → Ru(C6H6)(tmm)*", "values": "as above"}, {"step": "Ru(C6H6)(tmm)* → Ru(CH2C(CH)CH2)(C6H6)* + H*", "values": "as above"}, {"step": "Ru(CH2C(CH)CH2)(C6H6)* → Ru(C6H6)* + CH2C(CH)CH2*", "values": "as above"}, {"step": "Ru(C6H6)* → Ru* + C6H6*", "values": "as above"}, {"step": "C6H6* → C6H6(g)", "values": "as above"}, {"step": "CH2C(CH)CH2* → CH2C(C)CH2* + H*", "values": "as above"}, {"step": "CH2C(C)CH2* → CH2C(C)CH* + H*", "values": "as above"}, {"step": "CH2C(C)CH* → CH2CC* + CH*", "times": "1/3", "rev-vdW-DF2": [-0.5, 0.8, 5.6, 7.0, 8.0], "r²SCAN+rVV10": [-0.6, 0.85, 5.0, 6.5, 7.6], "optB88-vdW": [-0.48, 0.77, 5.9, 7.2, 8.2], "RPBE": [-0.49, 0.66, 7.0, 8.2, 9.0], "bonds_at_the_saddle": "C–C 1.87 Å", "log10_prefactor": 14.0}, {"step": "CH2C(C)CH* → CH2C(C)C* + H*", "times": "2/3", "values": "as above"}, {"step": "CH2C(C)C* → CH2CC* + C*", "times": "2/3", "values": "as above"}, {"step": "CH2CC* → CH2C* + C*", "rev-vdW-DF2": [-0.57, 1.02, 2.2, 4.1, 5.4], "r²SCAN+rVV10": [-0.69, 1.01, 2.3, 4.1, 5.4], "optB88-vdW": [-0.57, 1.03, 2.1, 4.0, 5.3], "RPBE": [-0.53, 1.03, 2.1, 4.0, 5.3], "bonds_at_the_saddle": "C–C 2.02 Å", "log10_prefactor": 13.1}, {"step": "CH2C* → CHC* + H*", "rev-vdW-DF2": [-0.1, 0.81, 6.2, 7.5, 8.4], "r²SCAN+rVV10": [-0.18, 0.77, 6.6, 7.8, 8.7], "optB88-vdW": [0.03, 0.94, 4.8, 6.3, 7.4], "RPBE": [0.05, 0.93, 4.9, 6.4, 7.4], "bonds_at_the_saddle": "C–H 1.48 Å", "log10_prefactor": 14.6}, {"step": "CH* + C* → CHC*", "times": "1/3", "rev-vdW-DF2": [0.3, 1.35, -1.4, 1.1, 2.9], "r²SCAN+rVV10": [0.41, 1.48, -2.8, 0.0, 1.9], "optB88-vdW": [0.32, 1.36, -1.5, 1.1, 2.8], "RPBE": [0.26, 1.31, -0.9, 1.5, 3.2], "bonds_at_the_saddle": "C–C 2.12 Å", "log10_prefactor": 13.0}, {"step": "CHC* + C* → CCHC*", "times": "4/3", "values": "as above"}, {"step": "2 H* → H2*, with no saddle by assumption", "times": "7/3", "values": "as above"}, {"step": "H2* → H2(g)", "times": "7/3", "values": "as above"}, {"step": "Ru* → Ru(s)", "values": "as above"}]}, "by_thermodynamics": {"about": "Each reactant's most favourable overall reaction by itself or with the film, whatever its rate, among the calculated solids and this network's gases, by rev-vdW-DF2's free energy at 300 °C.", "Ru(C6H6)(tmm)": {"reaction": "Ru(C6H6)(tmm)(g) → Ru(s) + 7 C(s) + 3 CH4(g)", "electronic energy, and free energy at 200, 300 and 400 °C with each gas at 1 bar, in eV": {"rev-vdW-DF2": [-5.36, -6.56, -6.78, -6.99], "r²SCAN+rVV10": [-5.51, -6.7, -6.93, -7.14], "optB88-vdW": [-5.46, -6.66, -6.89, -7.1], "RPBE": [-4.43, -5.63, -5.85, -6.06]}, "agreement": "The functionals agree on the sign at 300 °C, where they differ by up to 1.08 eV, or 16% of its mean size."}, "O3": {"reaction": "3/2 Ru(s) + O3(g) → 3/2 RuO2(s)", "electronic energy, and free energy at 200, 300 and 400 °C with each gas at 1 bar, in eV": {"rev-vdW-DF2": [-6.59, -5.51, -5.3, -5.09], "r²SCAN+rVV10": [-7.4, -6.32, -6.11, -5.9], "optB88-vdW": [-7.05, -5.96, -5.75, -5.54], "RPBE": [-5.23, -4.15, -3.94, -3.73]}, "agreement": "The functionals agree on the sign at 300 °C, where they differ by up to 2.17 eV, or 41% of its mean size."}, "H2": "none"}, "decomposition_in_the_gas": {"method": "Single points in Gaussian bases in our DFT code, on PBE0-D3(BJ) structures, for the single steps that a search with the learned potential OrbMol-v2 found likeliest. Saddles have transition-state theory's rates, and bonds that break without one a ceiling, from rejoining at every collision. The rates are for 10 Pa of the vapour in 100 Pa of N2, and are forward ones alone, so less is lost where the products rejoin. Surfaces, chains and routes of several steps aren't counted, and can be far faster. Against 5 measured rates of silanes' and aluminium alkyls' eliminations at high pressure, the rates were off by a mean factor of 18.1 in ωB97M-V, 19.8 in PBE0-D3(BJ) and 86.0 in r²SCAN-D4. As free-energy barriers, in ωB97M-V, 8 differences between them of over 0.2 eV (0.68 on average) were 29% off, and 100% had the right sign. So ωB97M-V missed our pass mark (tenfold, with differences under 50% off and 85% right in sign). No transition metal's rate was checked, nor the slowing at low pressure. These rates aren't in the simulation.", "Ru(C6H6)(tmm)": {"fastest_at_400_°C": "Ru(C6H6)(tmm) → Ru(tmm) + C6H6", "doubts": ["Some of these results are doubtful; see the notes after them."], "log10 of a ceiling on the calculated channels' forward rate per second at 200, 300 and 400 °C": {"ωB97M-V": [-11.8, -6.5, -2.8], "PBE0-D3(BJ)": [-12.4, -7.0, -3.2], "r²SCAN-D4": [-13.9, -8.2, -4.2], "ωB97M(2)": [-18.7, -12.2, -7.6], "CCSD(T)": [-16.1, -10.0, -5.8]}, "notes_on_the_results": {"doubts": ["ωB97M-V's energy of Ru(C6H6)(tmm) → Ru(tmm) + C6H6 is 39 kJ/mol below CCSD(T)'s 324 (both electronic), so the main value is unsure.", "The energy of Ru(C6H6)(tmm) → Ru(tmm) + C6H6 by ωB97M(2) lies 44 kJ/mol outside the other functionals' 285 to 304 (all electronic). Either side may be wrong."]}}, "O3": {"fastest_at_400_°C": "O3 → O2 + O", "log10 of a ceiling on the calculated channels' forward rate per second at 200, 300 and 400 °C": {"ωB97M-V": [0.5, 1.8, 2.7], "PBE0-D3(BJ)": [0.5, 1.8, 2.7], "r²SCAN-D4": [-1.4, 0.2, 1.4], "ωB97M(2)": [0.3, 1.6, 2.5], "CCSD(T)": [-1.6, 0.1, 1.3]}}, "H2": {"fastest_at_400_°C": "H2 → 2 H", "log10 of a ceiling on the calculated channels' forward rate per second at 200, 300 and 400 °C": {"ωB97M-V": [-39.8, -31.6, -25.8], "PBE0-D3(BJ)": [-38.0, -30.1, -24.5], "r²SCAN-D4": [-39.4, -31.3, -25.6], "ωB97M(2)": [-39.8, -31.6, -25.8], "CCSD(T)": [-40.2, -31.9, -26.1]}}}}, "simulated_growth": {"about": "Simulated every 25 °C. Growth is the metal's atoms a nm² in the last cycle, and counts from 0.15. It's unlimited, as in chemical vapour deposition, if it's over 30 or if a dose of the precursor by itself still deposits over a quarter as much after 200 to 1,900 s of it, on the shared steps, which lack any traps or routes that this cycle's add. That deposit may then still be changing, by tenfold or more. What one reactant deposits otherwise is named at about that share, and etching is a net loss of the metal. Such rates assume an endless supply of gas. Self-limited growth needn't be saturated, since the cycle may clear the residues that stop a reactant by itself. A window is where growth is self-limited, the metal's share of the deposit is within 9 at.% of the film's, the precursor doesn't go on depositing with its residues, and no foreign solid is named. One is named only if it's favoured at the end of every dose (in unlimited growth, of the precursor's), among the elements and the incomplete set of compounds, nearly all binary, that were calculated. The face also has to hold over one atom a nm² of each of its foreign elements, even if only in whole ligands, so a solid may be favoured within a window too. Of several, the one that gains most for each of its atoms is named, though another may be more stable. Where the cycles swing, and no solid passes that test in all of them, one that passes it in over half of them is named. All four functionals put every checked deposition from a halide, a carbonyl or RuO4 too far uphill, by about half of its enthalpy's mean size, so a lack of growth, or etching, may be false even where they agree.", "doubt": "The precursor's carbon has no sink in the model's main runs, so any that stays shuts the face, and limits the growth by assumption. A lack of deposition by the precursor alone, or a window's upper end, is therefore no sign that it's stable. In the other limit, if its carbon can also become graphite with no barrier, which may be too easy, the precursor alone first goes on depositing at 275 °C in rev-vdW-DF2. Only bare C atoms and chains become graphite, so any other fragments can jam the face, and delay that by over 100 K. Up to 400 °C the film is etched as RuO4 in only some functionals (350 to 400 °C in RPBE), so that may be their error. Whether rev-vdW-DF2 has a window rests on which adsorbates are assumed to crowd each other.", "rev-vdW-DF2": {"outcomes": {"50 to 125 °C": "no growth of Ru, with solid RuO2 favoured", "150 °C": "no growth of Ru", "175 to 650 °C": "self-limited growth"}, "°C": [100, 150, 200, 250, 300, 350, 400], "Ru in a cycle": [0, 0.042, 3.3, 4.0, 4.0, 3.1, 2.3], "Ru from the precursor alone, with no sink for its carbon": [0, 0, 0, 0, 0, 0, 0], "Ru from the precursor alone, if its residues can form solids, and its carbon graphite, with no barrier": [0, 0, 0.0085, 0, 5.3, 26, 970], "earlier_cycles_that_did_grow_where_the_last_doesn't,_if_ten_or_more": {"150 °C": 23}, "where_the_layer_swings_from_cycle_to_cycle_so_that_the_last_ones'_mean_is_given": "125 °C", "C left in broken ligands by its first dose": [14, 14, 14, 15, 15, 16, 16], "at_150_°C_where_the_cycles_give_no_growth": {"left_on_each_nm2": {"O*": 13, "RuO(tmm)*": 2.4, "H*": 0.48}, "most_limiting_step": "H* + O* → OH*, in the dose and purge of H2. Its barrier on the bare face is 1.64 eV. Made ten times faster both ways, it raises the growth a few cycles later from 0.042 to 3, the most of 40 tried that pile up no residue. Over the last 20 of 200 more cycles the mean growth is 3 with that haste, and 0.042 without."}}, "r²SCAN+rVV10": {"outcomes": {"50 to 175 °C": "no growth of Ru, with solid RuO2 favoured", "200 to 650 °C": "self-limited growth"}, "°C": [100, 150, 200, 250, 300, 350, 400], "Ru in a cycle": [0, 0, 2.1, 2.6, 3.9, 4.0, 3.6], "Ru from the precursor alone, with no sink for its carbon": [0, 0, 0, 0, 0, 0, 0], "Ru from the precursor alone, if its residues can form solids, and its carbon graphite, with no barrier": [0, 0, 0, 2.9, 4.7, 5.8, 29], "C left in broken ligands by its first dose": [13, 12, 12, 14, 15, 15, 16], "at_175_°C_where_the_cycles_give_no_growth": {"left_on_each_nm2": {"O*": 14, "H*": 3.1, "RuO(tmm)*": 2.3, "CHCCHCC*": 0.08}, "most_limiting_step": "H* + O* → OH*, in the dose and purge of H2. Its barrier on the bare face is 1.77 eV. Made ten times faster both ways, it raises the growth a few cycles later from 0.0015 to 2.1, the most of 26 tried that pile up no residue. Over the last 20 of 200 more cycles the mean growth is 2.1 with that haste, and 0.0015 without."}}, "optB88-vdW": {"outcomes": {"50 to 150 °C": "no growth of Ru, with solid RuO2 favoured", "175 to 650 °C": "self-limited growth"}, "°C": [100, 150, 200, 250, 300, 350, 400], "Ru in a cycle": [0, 0.073, 3.9, 4.0, 3.4, 2.4, 2.3], "Ru from the precursor alone, with no sink for its carbon": [0, 0, 0, 0, 0, 0, 0], "Ru from the precursor alone, if its residues can form solids, and its carbon graphite, with no barrier": [0, 0, 0, 0, 5.0, 80, 2200], "still_changing_in_the_last_cycle": "150 °C", "earlier_cycles_that_did_grow_where_the_last_doesn't,_if_ten_or_more": {"150 °C": 39}, "C left in broken ligands by its first dose": [15, 14, 15, 15, 15, 16, 16], "at_150_°C_where_the_cycles_give_no_growth": {"left_on_each_nm2": {"O*": 14, "RuO(tmm)*": 2.1, "RuO(C6H6)*": 0.17}, "most_limiting_step": "H* + O* → OH*, in the dose and purge of H2. Its barrier on the bare face is 1.64 eV. Made ten times faster both ways, it raises the growth a few cycles later from 0.07 to 3.3, the most of 27 tried that pile up no residue. Over the last 20 of 200 more cycles the mean growth is 3.4 with that haste, and 0.0076 without."}}, "RPBE": {"outcomes": {"50 to 150 °C": "no growth of Ru, with solid RuO2 favoured", "175 to 325 °C": "no growth of Ru", "350 to 650 °C": "etching"}, "°C": [100, 150, 200, 250, 300, 350, 400], "Ru in a cycle": [0, 0, 0, 0, 0, -0.17, -1.1], "Ru from the precursor alone, with no sink for its carbon": [0, 0, 0, 0, 0, 0, 0], "Ru from the precursor alone, if its residues can form solids, and its carbon graphite, with no barrier": [0, 0, 0, 0, 0, 0, 0], "C left in broken ligands by its first dose": [0, 0, 0, 0, 0.012, 0.025, 0.049], "at_325_°C_where_the_cycles_give_no_growth": {"left_on_each_nm2": {"O*": 3.6}}}, "rev-vdW-DF2, if every adsorbate crowds every other": {"50 to 150 °C": "no growth of Ru, with solid RuO2 favoured", "175 to 325 °C": "no growth of Ru, with solid C favoured", "350 to 475 °C": "self-limited growth, with solid C favoured", "500 to 650 °C": "self-limited growth"}}, "one_simulated_cycle": {"about": "Cycle 3 of rev-vdW-DF2's simulation at 300 °C, on each nm². Only the largest amounts are given.", "doses": [{"dose": "Ru(C6H6)(tmm)", "gases_given_off_less_taken_up": {"H2(g)": 9.2, "Ru(C6H6)(tmm)(g)": -4.0, "C6H6(g)": 3.9, "CO(g)": 0.0083}, "left_after_its_purge": {"O*": 3.6, "CCHC*": 3.1, "CHCCHCC*": 1.3, "CCHCHCCHC*": 0.051}}, {"dose": "O3", "gases_given_off_less_taken_up": {"O2(g)": 24000000, "O3(g)": -16000000, "CO2(g)": 17, "H2(g)": 2.9, "H2O(g)": 0.13}, "left_after_its_purge": {"O*": 16}}, {"dose": "H2", "gases_given_off_less_taken_up": {"H2(g)": -12, "H2O(g)": 12}, "left_after_its_purge": {"O*": 3.7}}]}, "simulated_window_up_to_400_°C": {"rev-vdW-DF2": "175 to 400 °C", "r²SCAN+rVV10": "200 to 400 °C", "optB88-vdW": "175 to 400 °C", "RPBE": "none", "agreement": "The functionals disagree on whether there is one.", "rev-vdW-DF2, if every adsorbate crowds every other": "none", "what the precursor's own deposition leaves of each window if its carbon can also become graphite with no barrier": {"rev-vdW-DF2": "175 to 250 °C", "r²SCAN+rVV10": "200 to 225 and 275 °C", "optB88-vdW": "175 to 250 °C"}, "caveat": "Within rev-vdW-DF2's window, a long dose of the precursor by itself favours solid C. It might go on decomposing on that solid, which the model can't show, so a real window may end far lower.", "solids_within_a_cycle": "At 300 °C rev-vdW-DF2 favours solid C after Ru(C6H6)(tmm), by 0.70 eV an atom; and RuO2 after O3, by 0.80 eV an atom. The model keeps such atoms on top, for another dose to remove, so a real film may be less pure, or that solid."}}